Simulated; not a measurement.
{"subject": "Diffusion of Br along the coincidence interface of Cu(111) with Ta-terminated WC-type TaN(0001)", "series": ["Solutes and the host's own atoms diffusing along the coincidence interface of Cu(111) with Ta-terminated WC-type TaN(0001), in which the moving element changes", "Diffusion of Br along interfaces of Cu (fcc), in which the liner or cap changes"], "method": "Plane-wave PAW r²SCAN, at a cutoff of 510 eV, with no spin–orbit coupling, zero-point energy, tunnelling or entropy. The periodic cell has 147 sites and one defect, 8.8 Å from its images. Its size is fixed, as are the atoms at its second interface, 14.7 Å away through the Cu and 11.0 Å on the other side. The perfect crystal's cell has 108 sites, and meshes that are about as dense. A learned potential proposed the defect's forms and the hops between them, some of several atoms at once, from 4.5 Å into the Cu, where heights are negative, to 1.0 Å beyond the interface. The guest wasn't tried on the sites of the TaN or inside that, where it may lie lower. An optimiser of ours then relaxed on r²SCAN's forces the forms that might be lowest, and the forms and saddles of the lowest routes, aiming at 0.03 eV/Å, on 6 k-points and with a Gaussian smearing of 0.25 eV. Those runs had no spin. It passed by those of the host's hops that the potential, corrected by the case's DFT results, put about 0.3 eV or more under their route's top. Hops in which atoms pass from site to site in a ring round the cell were left out. Each relaxed hop was traced from end to end, in steps that move no atom by more than about 1 Å, so a short one may have no points but its ends and its top. No frequencies were calculated. Each energy is a single point on 33 k-points, with a search for lower electronic states, extrapolated from a smearing of 0.15 eV. There the program solves a few k-points and interpolates to the rest, and the search's trials take a coarser mesh. The other methods are such single points on r²SCAN's deciding structures, on 33 k-points, scaled to their own volume of Cu: PBEsol (480 eV, lengths × 0.9964) and RPBE (480 eV, lengths × 1.0269). Lengths, charges and moments are r²SCAN's. A route is a chain of hops that carries Br on without end, at least partly along the named direction, and its migration barrier is its highest point over that defect's lowest form. A guest and its vacancy or extra atom travel together, within about half the cell's width, so routes on which they part are left out. Each activation energy counts from the lowest state in its own cell, so where the interface binds the mover it can have a higher one than the crystal and still carry more. An activation energy adds the cost of forming that defect from the lowest state of Br in the same cell, with the host's atoms taken from or given to the perfect crystal.", "known_errors": "In random cases without a gap, a second search, twice as hard and on another potential, changed the easiest direction's value by 0.03 eV on average (2% of the mean value), and by over 0.1 eV in 4 of 32, and the other direction's by 0.02 eV on average (1% of the mean value), and by over 0.1 eV in 3 of 32. In tests, mostly of metals' grain boundaries, a new search in a cell of about twice the area changed the easiest direction's value by 0.15 eV on average (8% of the mean value), and by over 0.1 eV in 7 of 12, and the other direction's by 0.13 eV on average (6% of the mean value), and by over 0.1 eV in 3 of 11. One ordered boundary or interface at 0 K isn't a real one, which is more disordered and has many routes.", "lab_check": "This sort missed its lab check, of activation energies along wires' interfaces. Differences between liners or caps were off by 0.39 eV, or 128% of their measured size. Real liners and caps are often amorphous, and ours are crystals.", "clean_interface": {"method": "r²SCAN", "surface_cells_of_wire_and_partner": [4, 3], "angle_between_their_shortest_lattice_vectors_deg": 30.0, "wire_strain_percent": 0, "partner_principal_strains_percent": [-0.6, -0.6], "wire_thickness_A": 14.7, "partner_thickness_A": 11.0, "wire_atoms_in_a_full_layer": 12, "wire_atoms_added_at_the_interface": 0, "wires_outer_layers": [{"atoms": 12, "spacing_from_the_partners_first_layer_A": 2.31}], "pairs_across_the_interface": {"Cu-N": {"shortest_A": 3.84}, "Cu-Ta": {"shortest_A": 2.54, "within_3.62_A": {"pairs_per_nm2": 54.2, "mean_A": 2.9}}}, "work_of_separation_J_m2": 3.86, "work_of_parting_one_layer_within_the_wire_J_m2": 3.1, "found_by": "learned potentials' searches over translations and the number of the wire's atoms, with the lowest forms relaxed in r²SCAN. The orientation and termination were chosen, and the interface was kept sharp."}, "doubts": ["Some of these results are doubtful; see the notes after them."], "in_the_perfect_crystal": [{"defect": "Br on a site", "searched": {"PET-MAD": {"starts": 5, "forms": 1}, "r²SCAN": {"forms": 1}}, "forms": [{"form": "A", "Br": {"neighbours_A": {"Cu": [2.64, 2.64, 2.64, 2.64, 2.64, 2.64, 2.64, 2.64, 2.64, 2.64, 2.64, 2.64]}, "next_atom_beyond_those_A": 3.6, "Voronoi_volume_A3": 13.0, "from_the_nearest_Cu_site_A": 0.0, "Bader_charge_e": -0.46}, "over_the_lowest_form_eV": {"r²SCAN": 0.0}}], "lowest_form_over_the_lowest_state_of_Br_here_eV": {"r²SCAN": 0.0, "PBEsol": 0.0, "RPBE": 0.0}}, {"defect": "Br in place of Cu, with one Cu vacancy", "searched": {"PET-MAD": {"starts": 20, "forms": 5, "paths": 9}, "r²SCAN": {"forms": 2, "paths": 2, "further_tops_looked_at": 1}}, "forms": [{"form": "A", "Br": {"neighbours_A": {"Cu": [2.43, 2.43, 2.43, 2.44, 2.69, 2.7]}, "next_atom_beyond_those_A": 3.02, "Voronoi_volume_A3": 15.3, "from_the_nearest_Cu_site_A": 0.75, "Bader_charge_e": -0.44}, "emptiest_Cu_site_before_it_was_emptied": {"neighbours_A": {"Cu": [2.53, 2.53, 2.53, 2.53, 2.53, 2.53, 2.53, 2.53, 2.53, 2.53, 2.53, 2.53]}, "next_atom_beyond_those_A": 3.58, "Voronoi_volume_A3": 11.4}, "nearest_atom_to_that_site_now_A": 1.78, "Br_to_that_A": 1.78, "over_the_lowest_form_eV": {"r²SCAN": 0.0}}, {"form": "B", "Br": {"neighbours_A": {"Cu": [2.63, 2.63, 2.63, 2.63, 2.63, 2.63, 2.63, 2.64, 2.64, 2.64, 2.66, 2.66]}, "next_atom_beyond_those_A": 3.58, "Voronoi_volume_A3": 13.0, "from_the_nearest_Cu_site_A": 0.01, "Bader_charge_e": -0.46}, "emptiest_Cu_site_before_it_was_emptied": {"neighbours_A": {"Cu": [2.53, 2.53, 2.53, 2.53, 2.53, 2.53, 2.53, 2.53, 2.53, 2.53, 2.53, 2.53]}, "next_atom_beyond_those_A": 3.58, "Voronoi_volume_A3": 11.4}, "nearest_atom_to_that_site_now_A": 2.41, "Br_to_that_A": 4.37, "over_the_lowest_form_eV": {"r²SCAN": 0.77}}], "lowest_form_over_the_lowest_state_of_Br_here_eV": {"r²SCAN": 0.37, "PBEsol": 0.56, "RPBE": 0.32}, "main_hops": [{"hop": 1, "between_forms": ["A", "A"], "atoms_that_move_A": [["Br", 1.03]], "Br_at_the_top": {"neighbours_A": {"Cu": [2.4, 2.4, 2.4, 2.41]}, "next_atom_beyond_those_A": 2.84, "Voronoi_volume_A3": 15.7, "Bader_charge_e": -0.44}, "top_over_its_two_ends_eV": {"r²SCAN": [0.02, 0.02]}, "top_over_the_lowest_form_eV": {"r²SCAN": 0.02}}, {"hop": 2, "between_forms": ["A", "B"], "atoms_that_move_A": [["Cu", 2.42]], "Cu_at_the_top": {"neighbours_A": {"Cu": [2.32, 2.34, 2.36, 2.38]}, "next_atom_beyond_those_A": 2.63, "Voronoi_volume_A3": 14.4, "Bader_charge_e": 0.08}, "top_over_its_two_ends_eV": {"r²SCAN": [1.07, 0.3]}, "top_over_the_lowest_form_eV": {"r²SCAN": 1.07}}], "lowest_route_in_any_direction": {"hops_in_a_repeat": 7, "repeat_A": 2.53, "highest_hop": 2, "migration_barrier_eV": {"r²SCAN": 1.07, "PBEsol": 1.03, "RPBE": 0.93}}}, {"defect": "Br as an interstitial, or on a site beside an interstitial Cu atom", "not_calculated": "The learned potential put this defect's forms, and any routes that it found, over 1 eV above another's."}], "at_the_interface": [{"defect": "Br on a site", "searched": {"PET-MAD": {"starts": 20, "forms": 5}, "r²SCAN": {"forms": 2}}, "forms": [{"form": "A", "Br": {"height_A": -0.85, "neighbours_A": {"Cu": [2.32, 2.54, 2.64, 2.75, 2.86, 2.9, 2.93], "Ta": [2.48, 2.78, 2.81]}, "next_atom_beyond_those_A": 3.05, "Voronoi_volume_A3": 14.4, "from_the_nearest_Cu_site_A": 0.43, "Bader_charge_e": -0.61}, "over_the_lowest_form_eV": {"r²SCAN": 0.0}}, {"form": "B", "Br": {"height_A": -3.13, "neighbours_A": {"Cu": [2.51, 2.53, 2.57, 2.6, 2.62, 2.65, 2.68, 2.68, 2.7, 2.73, 2.73, 2.8]}, "next_atom_beyond_those_A": 3.36, "Voronoi_volume_A3": 13.1, "from_the_nearest_Cu_site_A": 0.21, "Bader_charge_e": -0.46}, "over_the_lowest_form_eV": {"r²SCAN": 0.07}}], "lowest_form_over_the_lowest_state_of_Br_here_eV": {"r²SCAN": 0.77, "PBEsol": 0.48, "RPBE": 0.77}}, {"defect": "Br in place of Cu, with one Cu vacancy", "searched": {"PET-MAD": {"starts": 96, "forms": 60, "paths": 212}, "r²SCAN": {"forms": 20, "paths": 19, "further_tops_looked_at": 15}}, "forms": [{"form": "A", "Br": {"height_A": -0.79, "neighbours_A": {"Ta": [2.57, 2.59, 2.59], "Cu": [2.6]}, "next_atom_beyond_those_A": 3.12, "Voronoi_volume_A3": 17.9, "from_the_nearest_Cu_site_A": 0.8, "Bader_charge_e": -0.62}, "emptiest_Cu_site_before_it_was_emptied": {"height_A": -1.12, "neighbours_A": {"Cu": [2.36, 2.36, 2.36, 2.57, 2.57, 2.57, 2.7, 2.7, 2.7], "Ta": [2.82, 2.82, 2.82]}, "next_atom_beyond_those_A": 3.6, "Voronoi_volume_A3": 12.3}, "nearest_atom_to_that_site_now_A": 1.63, "Br_to_that_A": 1.68, "host_atoms_well_off_their_sites": 5, "over_the_lowest_form_eV": {"r²SCAN": 0.0}}, {"form": "B", "Br": {"height_A": -0.77, "neighbours_A": {"Ta": [2.58, 2.61, 2.61], "Cu": [2.66, 2.68, 2.69]}, "next_atom_beyond_those_A": 3.06, "Voronoi_volume_A3": 17.1, "from_the_nearest_Cu_site_A": 0.8, "Bader_charge_e": -0.61}, "emptiest_Cu_site_before_it_was_emptied": {"height_A": -1.12, "neighbours_A": {"Cu": [2.36, 2.36, 2.36, 2.57, 2.57, 2.57, 2.7, 2.7, 2.7], "Ta": [2.82, 2.82, 2.82]}, "next_atom_beyond_those_A": 3.6, "Voronoi_volume_A3": 12.3}, "nearest_atom_to_that_site_now_A": 1.7, "Br_to_that_A": 1.7, "over_the_lowest_form_eV": {"r²SCAN": 0.06}}, {"form": "C", "Br": {"height_A": -0.89, "neighbours_A": {"Cu": [2.49, 2.54, 2.61, 2.94], "Ta": [2.59, 2.61, 2.81]}, "next_atom_beyond_those_A": 3.2, "Voronoi_volume_A3": 16.7, "from_the_nearest_Cu_site_A": 1.31, "Bader_charge_e": -0.63}, "emptiest_Cu_site_before_it_was_emptied": {"height_A": -1.16, "neighbours_A": {"Cu": [2.36, 2.48, 2.54, 2.54, 2.54, 2.55, 2.55, 2.61, 2.7], "Ta": [2.54]}, "next_atom_beyond_those_A": 3.12, "Voronoi_volume_A3": 12.6}, "nearest_atom_to_that_site_now_A": 1.48, "Br_to_that_A": 1.48, "host_atoms_well_off_their_sites": 1, "over_the_lowest_form_eV": {"r²SCAN": 0.47}}, {"form": "D", "Br": {"height_A": -0.93, "neighbours_A": {"Cu": [2.42, 2.58, 2.61, 2.93, 2.95, 3.05], "Ta": [2.58, 2.64, 2.9]}, "next_atom_beyond_those_A": 3.37, "Voronoi_volume_A3": 16.6, "from_the_nearest_Cu_site_A": 1.27, "Bader_charge_e": -0.62}, "emptiest_Cu_site_before_it_was_emptied": {"height_A": -1.16, "neighbours_A": {"Cu": [2.36, 2.48, 2.54, 2.54, 2.54, 2.55, 2.55, 2.61, 2.7], "Ta": [2.54]}, "next_atom_beyond_those_A": 3.12, "Voronoi_volume_A3": 12.6}, "nearest_atom_to_that_site_now_A": 1.46, "Br_to_that_A": 1.46, "over_the_lowest_form_eV": {"r²SCAN": 0.49}}], "lowest_form_over_the_lowest_state_of_Br_here_eV": {"r²SCAN": 0.0, "PBEsol": 0.0, "RPBE": 0.0}, "main_hops": [{"hop": 1, "between_forms": ["B", "C"], "atoms_that_move_A": [["Cu", 2.34], ["Cu", 2.21], ["Br", 1.79], ["Cu", 0.89], ["Cu", 0.88]], "Br_at_the_top": {"height_A": -1.02, "neighbours_A": {"Cu": [2.33, 2.49, 2.54, 2.58, 2.75], "Ta": [2.51, 2.97, 2.99]}, "next_atom_beyond_those_A": 3.02, "Voronoi_volume_A3": 14.7, "Bader_charge_e": -0.57}, "top_over_its_two_ends_eV": {"r²SCAN": [1.26, 0.85]}, "top_over_the_lowest_form_eV": {"r²SCAN": 1.32}}, {"hop": 2, "between_forms": ["D", "C"], "atoms_that_move_A": [["Br", 2.69], ["Cu", 2.5], ["Cu", 2.03], ["Cu", 1.95], ["Cu", 1.07], ["Cu", 0.85], ["Cu", 0.84]], "Br_at_the_top": {"height_A": -0.79, "neighbours_A": {"Cu": [2.33, 2.45, 2.82, 2.85, 2.88, 2.91, 2.98, 3.05], "Ta": [2.52, 2.69, 2.69]}, "next_atom_beyond_those_A": 3.43, "Voronoi_volume_A3": 14.9, "Bader_charge_e": -0.63}, "top_over_its_two_ends_eV": {"r²SCAN": [0.91, 0.93]}, "top_over_the_lowest_form_eV": {"r²SCAN": 1.4}}], "lowest_route_along_[-101]": {"hops_in_a_repeat": 8, "repeat_A": {"[-101]": 5.06, "[1-21]": 0.0}, "highest_hop": 2, "migration_barrier_eV": {"r²SCAN": 1.4, "PBEsol": 1.24, "RPBE": 1.3}}, "lowest_route_along_[1-21]": {"hops_in_a_repeat": 8, "repeat_A": {"[-101]": 2.53, "[1-21]": 4.38}, "highest_hop": 2, "migration_barrier_eV": {"r²SCAN": 1.4, "PBEsol": 1.24, "RPBE": 1.3}}}, {"defect": "Br as an interstitial, or on a site beside an interstitial Cu atom", "no_result": "No form of it was relaxed at the interface in an otherwise unchanged host."}], "result": {"in the perfect crystal": {"carried_in_r²SCAN_by": "Br in place of Cu, with one Cu vacancy", "activation_energy_eV": {"r²SCAN": 1.44, "PBEsol": 1.59, "RPBE": 1.25}}, "along [-101]": {"carried_in_r²SCAN_by": "Br in place of Cu, with one Cu vacancy", "activation_energy_eV": {"r²SCAN": 1.4, "PBEsol": 1.24, "RPBE": 1.3}}, "along [1-21]": {"carried_in_r²SCAN_by": "Br in place of Cu, with one Cu vacancy", "activation_energy_eV": {"r²SCAN": 1.4, "PBEsol": 1.24, "RPBE": 1.3}}, "segregation_energy_eV_negative_if_bound": {"r²SCAN": -0.96, "PBEsol": -0.65, "RPBE": -1.02}, "easiest_top_over_the_lowest_state_in_the_perfect_crystal_eV": {"r²SCAN": 0.45, "PBEsol": 0.59, "RPBE": 0.28}, "easiest_direction_less_the_perfect_crystal_eV": {"r²SCAN": -0.04, "PBEsol": -0.35, "RPBE": 0.05}, "agreement": "In PBEsol the activation energy is lower along the interface. In r²SCAN and RPBE the difference is within 0.05 eV of zero. They span 0.40 eV, or 114% of the largest.", "with_the_segregation_energy_counted": {"about": "That difference plus the segregation energy is the change in the activation energy of the flux of Br, while it's dilute and in equilibrium with the perfect crystal. A strongly bound one soon fills its sites, and then gains less.", "easiest_direction_less_the_perfect_crystal_eV": {"r²SCAN": -1.0, "PBEsol": -1.0, "RPBE": -0.97}, "agreement": "The methods agree on the sign. In r²SCAN, PBEsol and RPBE that flux has a lower activation energy along the interface. They span 0.03 eV, or 3% of the largest."}, "log10_rates": {"about": "The common logarithm of (kT/h) exp(−E/kT), per second, with that activation energy as E. The prefactor is assumed, and entropies and correlation are left out, so it may be off by a few powers of ten.", "at_100_C": {"easiest direction": {"r²SCAN": -6.0, "PBEsol": -3.9, "RPBE": -4.7, "spread": 2.1}, "perfect crystal": {"r²SCAN": -6.6, "PBEsol": -8.6, "RPBE": -4.0, "spread": 4.6}}, "at_400_C": {"easiest direction": {"r²SCAN": 2.7, "PBEsol": 3.9, "RPBE": 3.4, "spread": 1.2}, "perfect crystal": {"r²SCAN": 2.4, "PBEsol": 1.2, "RPBE": 3.8, "spread": 2.6}}}}, "structures": {"of": "Br in place of Cu, with one Cu vacancy, at the interface, relaxed in r²SCAN", "cell_A": [[7.5849, 4.3791, 0.0], [-7.5849, 4.3791, 0.0], [0.0, 0.0, 25.7241]], "interface_at_z_A": 12.86, "symbols": "N N N Ta Ta Ta N N N Ta Ta Ta N N N Ta Ta Ta Cu Cu Cu Cu Cu Cu Cu Cu Cu Cu Cu Cu Ta Ta Ta N N N Ta Ta Ta N N N Ta Ta Ta Ta Ta Ta N N N Ta Ta Ta N N N Ta Ta Ta Ta Ta Ta N N N Ta Ta Ta N N N Ta Ta Ta Cu Cu Cu Cu Cu Cu Cu Cu Cu Cu Cu Cu Cu Cu Cu Cu Cu Cu Cu Cu Cu Cu Cu Cu Cu Cu Cu Cu Cu Cu Cu Cu Cu Cu Cu Cu Cu Cu Cu Cu Cu Cu Cu Cu Cu Cu Cu Cu Cu Cu Cu Cu Cu Cu Cu Cu Cu Cu Cu Cu Cu Cu Cu Cu Cu Cu Cu Cu Cu Cu Br", "lowest_form_A": [[2.48, 4.38, 21.23], [2.49, 1.46, 21.23], [-0.05, 2.93, 21.23], [1.62, 0.02, 22.7], [4.19, 1.46, 22.7], [1.63, 2.9, 22.7], [-0.05, 8.76, 21.23], [-0.04, 5.84, 21.23], [-2.58, 7.31, 21.23], [-0.9, 4.4, 22.7], [1.66, 5.84, 22.7], [-0.9, 7.28, 22.7], [5.01, 8.76, 21.23], [5.01, 5.84, 21.23], [2.48, 7.31, 21.23], [4.15, 4.4, 22.7], [6.72, 5.84, 22.7], [4.15, 7.28, 22.7], [0.8, 1.46, 24.98], [-0.38, 3.5, 25.01], [2.15, 3.8, 25.01], [3.15, 1.46, 25.01], [-1.73, 5.84, 24.98], [-2.91, 7.88, 25.01], [-0.38, 8.18, 25.01], [0.62, 5.84, 25.01], [3.32, 5.84, 24.98], [2.14, 7.88, 25.01], [4.68, 8.18, 25.01], [5.68, 5.84, 25.01], [1.7, 0.0, 13.99], [4.21, 1.45, 14.07], [1.66, 2.88, 13.98], [2.52, 4.38, 15.44], [2.51, 1.46, 15.48], [-0.01, 2.92, 15.48], [1.66, 0.0, 16.9], [4.19, 1.46, 16.92], [1.67, 2.92, 16.9], [5.03, 0.0, 18.36], [2.5, 1.46, 18.36], [-0.03, 2.92, 18.36], [1.65, 0.0, 19.8], [4.18, 1.46, 19.81], [1.65, 2.92, 19.8], [-0.86, 4.38, 14.08], [1.66, 5.88, 13.98], [-0.85, 7.28, 14.01], [-0.01, 8.76, 15.47], [-0.01, 5.84, 15.49], [-2.54, 7.3, 15.48], [-0.86, 4.38, 16.92], [1.67, 5.84, 16.9], [-0.86, 7.3, 16.91], [2.5, 4.38, 18.35], [-0.02, 5.84, 18.36], [-2.56, 7.3, 18.36], [-0.88, 4.38, 19.81], [1.65, 5.84, 19.8], [-0.88, 7.3, 19.8], [4.27, 4.38, 13.98], [6.74, 5.86, 14.01], [4.22, 7.31, 14.07], [5.04, 8.76, 15.52], [5.05, 5.83, 15.48], [2.51, 7.3, 15.48], [4.19, 4.38, 16.9], [6.72, 5.84, 16.91], [4.19, 7.3, 16.92], [7.56, 4.38, 18.36], [5.03, 5.84, 18.36], [2.5, 7.3, 18.36], [4.18, 4.38, 19.8], [6.7, 5.84, 19.8], [4.18, 7.3, 19.81], [1.96, 0.7, 1.37], [0.76, 2.91, 1.38], [3.25, 2.92, 1.36], [4.5, 0.76, 1.37], [3.18, -0.0, 3.44], [1.92, 2.18, 3.44], [-0.61, 2.19, 3.44], [0.64, -0.0, 3.44], [0.59, 1.46, 5.51], [-0.67, 3.64, 5.52], [1.85, 3.64, 5.51], [3.12, 1.45, 5.51], [1.8, 0.72, 7.57], [0.52, 2.91, 7.6], [3.05, 2.89, 7.55], [4.33, 0.69, 7.57], [3.01, -0.02, 9.65], [1.72, 2.17, 9.66], [-0.82, 2.1, 9.7], [0.47, -0.01, 9.62], [2.99, 1.25, 11.76], [0.72, 1.22, 11.75], [-0.35, 3.23, 11.8], [-0.57, 5.08, 1.36], [-1.77, 7.29, 1.37], [0.72, 7.3, 1.36], [1.97, 5.14, 1.36], [0.65, 4.38, 3.43], [-0.61, 6.56, 3.44], [-3.14, 6.57, 3.43], [-1.88, 4.37, 3.44], [-1.94, 5.83, 5.5], [-3.21, 8.02, 5.49], [-0.69, 8.02, 5.5], [0.58, 5.84, 5.5], [-0.75, 5.12, 7.58], [-2.01, 7.28, 7.56], [0.51, 7.3, 7.57], [1.76, 5.11, 7.56], [0.45, 4.38, 9.65], [-0.82, 6.64, 9.69], [-3.36, 6.51, 9.61], [-1.98, 4.36, 9.68], [-1.23, 8.73, 11.78], [-0.37, 5.58, 11.82], [-2.48, 6.83, 11.82], [4.49, 5.08, 1.36], [3.29, 7.29, 1.38], [5.78, 7.3, 1.36], [7.02, 5.15, 1.37], [5.7, 4.38, 3.43], [4.45, 6.56, 3.43], [1.92, 6.57, 3.43], [3.17, 4.37, 3.43], [3.11, 5.83, 5.49], [1.85, 8.02, 5.5], [4.38, 8.01, 5.5], [5.65, 5.83, 5.5], [4.32, 5.11, 7.53], [3.04, 7.29, 7.55], [5.6, 7.29, 7.58], [6.85, 5.1, 7.56], [5.45, 4.37, 9.59], [4.23, 6.59, 9.6], [1.72, 6.56, 9.65], [2.99, 4.36, 9.51], [5.05, 8.76, 11.98], [5.16, 6.3, 11.81], [3.03, 7.44, 11.75], [0.76, 7.56, 11.75], [2.56, 4.38, 12.07]], "top_of_the_easiest_route_A": [[2.48, 4.38, 21.23], [2.49, 1.46, 21.23], [-0.05, 2.93, 21.23], [1.62, 0.02, 22.7], [4.19, 1.46, 22.7], [1.63, 2.9, 22.7], [-0.05, 8.76, 21.23], [-0.04, 5.84, 21.23], [-2.58, 7.31, 21.23], [-0.9, 4.4, 22.7], [1.66, 5.84, 22.7], [-0.9, 7.28, 22.7], [5.01, 8.76, 21.23], [5.01, 5.84, 21.23], [2.48, 7.31, 21.23], [4.15, 4.4, 22.7], [6.72, 5.84, 22.7], [4.15, 7.28, 22.7], [0.8, 1.46, 24.98], [-0.38, 3.5, 25.01], [2.15, 3.8, 25.01], [3.15, 1.46, 25.01], [-1.73, 5.84, 24.98], [-2.91, 7.88, 25.01], [-0.38, 8.18, 25.01], [0.62, 5.84, 25.01], [3.32, 5.84, 24.98], [2.14, 7.88, 25.01], [4.68, 8.18, 25.01], [5.68, 5.84, 25.01], [1.64, -0.01, 14.02], [4.24, 1.49, 14.12], [1.65, 2.95, 14.05], [2.5, 4.4, 15.48], [2.5, 1.47, 15.5], [-0.02, 2.93, 15.49], [1.66, 0.01, 16.91], [4.18, 1.47, 16.94], [1.66, 2.93, 16.92], [5.02, 0.0, 18.36], [2.49, 1.46, 18.36], [-0.04, 2.93, 18.36], [1.64, 0.0, 19.81], [4.17, 1.46, 19.81], [1.64, 2.92, 19.81], [-0.87, 4.39, 14.02], [1.66, 5.86, 13.96], [-0.88, 7.3, 14.05], [-0.02, 8.76, 15.49], [-0.02, 5.85, 15.48], [-2.55, 7.32, 15.52], [-0.87, 4.39, 16.92], [1.66, 5.85, 16.9], [-0.87, 7.31, 16.92], [2.49, 4.39, 18.36], [-0.03, 5.84, 18.36], [-2.56, 7.31, 18.37], [-0.88, 4.38, 19.81], [1.64, 5.84, 19.8], [-0.88, 7.3, 19.81], [4.21, 4.4, 14.03], [6.75, 5.85, 14.03], [4.21, 7.3, 13.93], [5.04, 8.76, 15.49], [5.03, 5.85, 15.46], [2.51, 7.3, 15.44], [4.18, 4.39, 16.92], [6.71, 5.85, 16.91], [4.18, 7.31, 16.89], [7.55, 4.39, 18.36], [5.02, 5.85, 18.35], [2.5, 7.3, 18.35], [4.17, 4.38, 19.81], [6.7, 5.84, 19.81], [4.17, 7.3, 19.8], [1.98, 0.68, 1.36], [0.78, 2.89, 1.36], [3.27, 2.9, 1.36], [4.51, 0.75, 1.36], [3.22, -0.04, 3.42], [1.96, 2.15, 3.42], [-0.57, 2.16, 3.42], [0.69, -0.04, 3.42], [0.65, 1.4, 5.47], [-0.63, 3.6, 5.47], [1.91, 3.6, 5.48], [3.18, 1.41, 5.47], [1.88, 0.66, 7.52], [0.57, 2.86, 7.5], [3.14, 2.86, 7.53], [4.39, 0.67, 7.52], [3.12, -0.11, 9.6], [1.8, 2.16, 9.5], [-0.74, 2.05, 9.55], [0.64, -0.07, 9.57], [0.47, 1.64, 11.64], [-1.02, 3.33, 11.65], [-0.55, 5.06, 1.36], [-1.74, 7.27, 1.37], [0.75, 7.28, 1.36], [1.99, 5.13, 1.36], [0.69, 4.34, 3.42], [-0.56, 6.52, 3.42], [-3.1, 6.54, 3.42], [-1.85, 4.34, 3.42], [-1.89, 5.79, 5.47], [-3.14, 7.98, 5.5], [-0.6, 7.96, 5.48], [0.66, 5.78, 5.49], [-0.67, 5.06, 7.52], [-1.91, 7.24, 7.54], [0.61, 7.21, 7.57], [1.87, 5.03, 7.57], [0.47, 4.3, 9.56], [-0.73, 6.54, 9.65], [-3.2, 6.47, 9.57], [-1.97, 4.29, 9.54], [-0.1, 8.17, 11.78], [1.38, 4.04, 11.72], [-0.22, 5.8, 11.86], [-2.43, 7.46, 11.82], [4.51, 5.06, 1.36], [3.31, 7.27, 1.37], [5.8, 7.28, 1.36], [7.05, 5.12, 1.36], [5.75, 4.34, 3.42], [4.49, 6.52, 3.44], [1.97, 6.53, 3.44], [3.22, 4.34, 3.43], [3.18, 5.78, 5.52], [1.92, 7.97, 5.5], [4.43, 7.97, 5.49], [5.71, 5.78, 5.49], [4.41, 5.05, 7.61], [3.13, 7.2, 7.6], [5.64, 7.22, 7.54], [6.93, 5.02, 7.53], [5.62, 4.27, 9.66], [4.33, 6.51, 9.79], [1.8, 6.41, 9.69], [3.1, 4.26, 9.64], [5.0, 9.33, 11.77], [5.59, 5.51, 11.78], [3.28, 5.33, 11.78], [2.29, 7.46, 11.79], [2.75, 1.5, 12.08]]}, "notes_on_the_results": {"doubts": ["For Br in place of Cu, with one Cu vacancy, at the interface: its highest hop along [-101] moves 7 atoms at once, by 11.9 Å in all, in a cell only 8.8 Å wide, so its barrier may depend on that width.", "For Br in place of Cu, with one Cu vacancy, at the interface: its highest hop along [1-21] moves 7 atoms at once, by 11.9 Å in all, in a cell only 8.8 Å wide, so its barrier may depend on that width."]}, "run_times": ["search for forms and paths on the learned potential PET-MAD, 37 runs (107 to 148 atoms): 2 to 3,303 s each on 8 vCPUs (AMD EPYC, AMD EPYC 9755, Intel Xeon).", "search for forms and paths on the learned potential PET-MAD, 5 runs (146 to 148 atoms): 3 to 5,640 s each on 16 vCPUs (AMD EPYC, AMD EPYC 9755).", "force constants on the learned potential PET-MAD, from which DFT's optimiser starts, 26 runs (146 to 148 atoms): 47 to 329 s each on 8 vCPUs (AMD EPYC, AMD EPYC 9755, Intel Xeon).", "r²SCAN relaxations of forms, paths and saddles in the DFT code, 35 runs (146 to 148 atoms): 20 to 391 s each on one H100.", "r²SCAN single point, with a search for lower electronic states, in the DFT code, 14 runs (107 to 147 atoms): 42 to 88 s each on one H100.", "PBEsol stresses of the perfect crystal, for its lattice, in the DFT code (1 atoms): 4 s on 16 vCPUs (AMD EPYC).", "PBEsol single point, with a search for lower electronic states, in the DFT code, 7 runs (107 to 147 atoms): 23 to 37 s each on one H100.", "RPBE stresses of the perfect crystal, for its lattice, in the DFT code (1 atoms): 5 s on 16 vCPUs (AMD EPYC).", "RPBE single point, with a search for lower electronic states, in the DFT code, 7 runs (107 to 147 atoms): 24 to 44 s each on one H100.", "r²SCAN single point, with a search for lower electronic states, in the DFT code (147 atoms): 59 s on one H200.", "PBEsol single point, with a search for lower electronic states, in the DFT code (147 atoms): 34 s on one H200.", "RPBE single point, with a search for lower electronic states, in the DFT code (147 atoms): 35 s on one H200.", "r²SCAN relaxations of forms, paths and saddles in the DFT code, 5 runs (107 to 108 atoms): 195 to 610 s each on 8 vCPUs (AMD EPYC 9755)."]}